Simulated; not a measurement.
{"formula": "Ni2SiO4", "space_group": "Pnma", "property": "effective masses", "method": {"name": "r²SCAN+U without spin–orbit coupling or phonons, as the bare bands' conductivity masses, averaged over each edge's carriers at 300 K", "program": "The DFT code and BoltzTraP2 26.3.1"}, "notes": ["A carrier's mass is the harmonic mean over directions.", "The distance to the next band is the least at one k-point, among the states within 0.1 eV of the edge.", "The moments are held in their order, which a real crystal may have lost at 300 K. Another order, even of nearly the same energy, can halve or double a heavy mass.", "Values are capped at 50 mₑ. A heavier mass is only rough, and the interpolation's noise can make it far too light.", "These masses can depend strongly on the U, and with the same U two codes differed by a quarter in one of our tests. Real carriers in such a crystal may hop as small polarons, which are left out.", "The remaining notes are on the crystal's structure and ground state.", "In our tests on oxides of divalent Mn or Ni, the gap in r²SCAN with a U was mostly too narrow, by up to 1.8 eV.", "r²SCAN+U can choose the wrong magnetic order, or give one to a crystal that really has none."], "caution": "Some of these results are doubtful; see the notes after them.", "values": {"electron_mass_mₑ": 12, "electron_masses_by_direction_mₑ": {"along b": 7.5, "along c": 12, "along a": 23}, "electron_density_of_states_mass_mₑ": 10, "effective_density_of_conduction_states_at_300_K_per_cm3": 7.9e+20, "distance_to_the_next_conduction_band_of_its_spin_eV": 0.0, "hole_mass_mₑ": 7.5, "hole_masses_by_direction_mₑ": {"along b": 2.9, "along a": 28, "along c": "over 50"}, "hole_density_of_states_mass_mₑ": 8.4, "effective_density_of_valence_states_at_300_K_per_cm3": 6.2e+20, "distance_to_the_next_valence_band_of_its_spin_eV": 0.0}, "structure": {"cell": {"a": 10.139, "b": 5.92, "c": 4.735}, "sites": [["Ni", "4a", 0, 0, 0], ["Ni", "4c", 0.2268, 0.25, 0.4928], ["Si", "4c", 0.4058, 0.25, 0.9267], ["O", "4c", 0.055, 0.25, 0.7171], ["O", "4c", 0.4065, 0.25, 0.2683], ["O", "8d", 0.163, 0.5301, 0.2744]], "relaxed_in": "r²SCAN+U (U = 2.4 eV on Ni)", "starting_structure": "a measured one from the Crystallography Open Database"}, "ground_state": {"method": "r²SCAN+U", "program": "dft", "energy_above_hull_meV_per_atom": 0, "magnetic_order": "antiferromagnetic"}, "notes_on_the_results": {"notes": ["Holes: 2.89 mₑ along b, 27.7 along a and 51 along c, with a harmonic mean of 7.47. Their density-of-states mass, with all bands and valleys, is 8.44 mₑ. At the edge's own wavevector, the next band of its spin lies 0.02 eV lower. Among the states within 0.1 eV of the edge, that vertical distance falls to zero.", "The magnetic cell is twice as large as the crystal's primitive cell. That folds the bands, so the next band can be the same one, brought from another wavevector."], "on_the_method": {"known_error": "We have no test on magnets or on bands as narrow as its electrons' and holes', whose masses depend strongly on the functional and the U, and whose real carriers often hop as small polarons."}}, "run_times": {"this_property": ["r²SCAN+U single point with band energies, 8 runs (56 atoms, 72 k-points, spin-polarised): from 2.8 min (bands at 1 k-point) to 15 min (bands at 139 k-points) on 16 vCPUs (AMD EPYC), summing to 69 min.", "BoltzTraP2, band interpolation and Boltzmann transport (56 atoms, 46 bands, 191 irreducible k-points): 9 s on 4 vCPUs (AMD EPYC).", "Together these used 18 vCPU-hours."]}}